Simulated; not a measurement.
{"formula": "Ag2CdSiTeSe3", "space_group": "Cm", "property": "point defect", "of": {"defect": "F on Se's site", "site": ["Se", "2a", 0.8543, 0, 0.7006]}, "method": {"name": "DD-RSH-CAM supercell at one k-point, with the atoms held where r²SCAN+rVV10 left them after a search in PBEsol, and corrected for its size", "program": "VASP 6.6.1, with our DFT code for the band gap and the permittivities, and pydefect 0.10.1 for the correction", "known_error": "Seventeen donors' levels were 0.19 eV from measured ones on average, but the six deeper than 0.1 eV were 0.4 off and the worst 1.7."}, "notes": ["Charges from +1 to −3 were calculated, in a supercell of 48 atoms whose images lie 11.1 Å apart. There, at one mean-value k-point, away from Γ, VASP relaxed 22 defect structures with PBEsol, and then, with r²SCAN+rVV10, the best at each charge that the defect held. A relaxation stops, often at its first step in the second functional, once it is predicted to gain under 4 meV more in the first or 8 meV in the second, and that gain is counted. One that runs out of steps may have up to 50 meV left. The size correction (after Kumagai and Oba) uses a static permittivity of 9.7 to 11.2 by axis. Of two sites it is on the one that is lowest at a charge of +1, by 0.03 eV in PBEsol. Its other charges were started only there, and on another site its levels may differ.", "Only the nearest neighbours are listed, so longer bonds may be left out.", "A shallow level's depth isn't the hybrid's own, since the model takes its mass and permittivity from the study in r²SCAN.", "The remaining notes are on the crystal's structure and ground state.", "r²SCAN+rVV10 puts Cu's and Ag's filled d levels too high, so such a compound's gap is typically 0.6 to 1.1 eV too narrow, and can close."], "caution": "Some of these results are doubtful; see the notes after them.", "values": {"host_band_gap_eV": 1.52, "stable_charges": [1, 0], "transition_levels": [{"charges": "+1/0", "above_valence_band_eV": 1.5, "below_conduction_band_eV": 0.02, "kind": "shallow donor"}]}, "structure": {"cell": {"a": 8.453, "b": 8.272, "c": 7.328, "beta": 124.04}, "sites": [["Ag", "4b", 0, 0.2284, 0], ["Cd", "2a", 0.4725, 0, 0.4823], ["Si", "2a", 0.965, 0, 0.4795], ["Te", "2a", 0.3234, 0, 0.7419], ["Se", "2a", 0.8543, 0, 0.7006], ["Se", "4b", 0.3675, 0.2787, 0.2518]], "relaxed_in": "r²SCAN+rVV10", "starting_structure": "a calculated one from the Open Quantum Materials Database"}, "ground_state": {"method": "r²SCAN+rVV10", "program": "our DFT code", "energy_above_hull_meV_per_atom": 62, "magnetic_order": "none"}, "notes_on_the_results": {"notes": ["VASP then ran DD-RSH-CAM on five of the defect's structures and on the perfect cell, with the atoms held. Those are the states that were stable in r²SCAN or might become so, and the hybrid hasn't tested any other charge. The valence-band top is the perfect cell's highest level, moved by r²SCAN's step from its k-point to the true top, and the gap of 1.5 eV is DD-RSH-CAM's by our DFT code. These values leave out spin–orbit coupling, which hardly changes the ground state's gap. DD-RSH-CAM's share of exact exchange falls from 100% at short range to 13% at long range, which is the inverse of the crystal's electronic permittivity, and is half way between at 0.4 Å.", "As the Fermi level rises through the gap, the defect's charge goes from +1 to 0. (+1/0) is shallow: no deeper state of its electron was found, and a hydrogen-like model with a calculated band mass of 0.13 free-electron masses binds it by roughly 0.016 eV. No negative state was found to be stable in the gap (though the crossing (+1/−1) lies only 0.37 eV inside the conduction band).", "Counting from the valence-band top, the study from r²SCAN+rVV10's energies, in HSE06's gap of 1.2 eV, has (+1/0) shallow, about 0.016 eV from the conduction-band bottom by a hydrogen-like model.", "At a charge of +1, it has 1 Si at 1.62 Å, where Se had 1 Si at 2.28 Å, 2 Ag at 2.62 Å and 1 Cd at 2.68 Å (of which 2 Ag are now 3.86 to 3.93 Å away and 1 Cd is now 3.45 Å away), and lies 0.8 Å off the site, and 2 Ag atoms have moved 0.8 Å away from the defect's site.", "At a charge of 0, DD-RSH-CAM leaves a force of 1.0 eV/Å, net of any in the perfect cell, on an atom of a localised state that misses being stable by 0.50 eV, so that state might gain up to some tenths of an eV by relaxing."]}, "run_times": {"this_property": ["Our DFT code, r²SCAN DFPT permittivity and Born charges with their ground state (8 atoms, 180 k-points, further k-points of its own for the field's response): 2.5 min on 16 vCPUs (AMD EPYC).", "Our DFT code, RPA@r²SCAN dielectric matrix at one q-point with its ground state (8 atoms, 4 k-points, 886 empty bands, 150 eV screening cutoff): 34 s on 16 vCPUs (AMD EPYC).", "Our DFT code, DD-RSH-CAM single point (8 atoms, 75 k-points): 1.9 min on 16 vCPUs (AMD EPYC).", "Our DFT code, DD-RSH-CAM's screened stand-in single point with band energies (8 atoms, 75 k-points, bands at 1 k-point): 2.5 min on 16 vCPUs (AMD EPYC).", "Our DFT code, r²SCAN single point, 2 runs (8 atoms): 11 s (45 k-points) and 22 s (180 k-points) on 4 vCPUs (AMD EPYC).", "Our DFT code, r²SCAN single point with band energies (8 atoms, 120 k-points, bands at 195 k-points): 22 s on 16 vCPUs (AMD EPYC).", "Our DFT code, r²SCAN single point with band energies, 2 runs (8 atoms, 120 k-points, bands at 15 k-points): 28 to 32 s each on 4 vCPUs (Intel Xeon).", "Our DFT code, HSE06 single point with band energies (8 atoms, 75 k-points, bands at 1 k-point): 80 s on 16 vCPUs (AMD EPYC).", "Our DFT code, r²SCAN single point with band energies (8 atoms, 100 k-points, bands at 4 k-points): 17 s on 4 vCPUs (AMD EPYC).", "Our DFT code, r²SCAN DFPT Γ-point phonons, permittivity and Born charges with their ground state (8 atoms, 180 k-points, further k-points of its own for the field's response): 2.6 min on 16 vCPUs (AMD EPYC).", "pydefect, finite-size charge corrections, 28 runs: 2 to 3 s each on 4 vCPUs (AMD EPYC), summing to 72 s.", "Its runs, timed or not, include those on the perfect crystal, and the semilocal search for the defect's structures."]}}